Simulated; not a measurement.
{"film": "amorphous In–Ga oxide (In:Ga = 3:1)", "defect": "one added H", "method": "Plane-wave PAW DFT in VASP 6.6.1, with the potentials In_d, Ga_d_GW, Zn, O and H, at 450 eV, in a periodic amorphous cell of about 72 metal atoms, made self-consistent at the one k-point (¼, ¼, ¼). Each run begins with a rough one in PBEsol, which in a charged cell gives a BRMIX warning, as it starts from neutral atoms. Every run is a single point at a structure that r²SCAN relaxed in our DFT code, in a cell that a learned potential had quenched. A defect's structure is a minimum from a search about one site. It needn't be the lowest there, nor its charge the stable one. The cell has one defect for about 100 O, and a uniform background cancels any charge. Its O are matched to the perfect film's by the least movement, which also names any vacant site, and a distance from the defect is from the nearest of that site and its H. r²SCAN and LAK are meta-GGAs, and HSE06 is a screened hybrid. A shift is a core electron's binding energy, as XPS sees it, less its element's mean in the perfect cell. An initial-state shift has no hole, and is that of the depth of r²SCAN's 1s level, for the metals too. A shift with the hole comes from the cost in total energy of taking an electron from one atom's O 1s, In 3d, Ga 2p or Zn 2p shell and out of the cell, while the valence electrons relax, without spin, and the atoms and the other core electrons are held. That cost less the 1s level's depth is set against its mean over eight O, or two atoms of that metal, drawn at random from the perfect cell, and the difference is added to the initial-state shift. A defect's cell is aligned with the perfect one on the levels of the half of the atoms that lie furthest from the defect. The atoms described are any hydroxyl's O, the nearest metal to any H on metal and, where electrons are trapped, the nearby metal or pair of metals whose spheres gain most s electrons in r²SCAN. Beside an H, those must also match the metals that hold the electrons in our DFT code. If that leaves no O or no metal, the most changed one is added, which is that within 4 Å whose 1s level the defect moves most, up or down. In, Ga and Zn count as bonded to O within 2.65, 2.35 and 2.5 Å, and to H within 2.45, 2.2 and 2.25, and H to O within 1.3.", "film's_making": "The film is modelled by 8 cubic, periodic and stoichiometric cells of 180 atoms, with no surface and no hydrogen of their own. A learned potential cooled each from a melt, at 10 K/ps from 1,900 to 700 K, at no pressure. r²SCAN relaxed the cells to zero pressure, though a cube keeps a shear stress of about 1 GPa, and aged them: it put a vacancy (neutral, and +2) or a proton at each O, or a hydride beside each metal atom, relaxed, undid that and relaxed again, and kept any form that was over 0.04 eV lower with no O–O or metal–metal bond. A wider search can still find lower ones. A sputtered or ALD film isn't made so, and its structure may differ.", "known_errors": "An initial-state shift can have the wrong sign beside a defect: in our first 450 or so defects, r²SCAN's hole added 0.4 to 1.0 eV at a hydroxyl, and took 0.3 to 1.0 eV from a metal with trapped electrons, 0.2 ± 0.1 from a hydride's metal and 0.1 ± 0.2 from an O beside a vacancy. Beside a charged defect that was alone, with no free carriers, the shifts would be roughly 0.2 eV higher for each positive charge and lower for each negative one, which can be 100% of them, and that isn't added. The few drawn atoms leave the zero of the shifts with a hole unsure by about 0.04 eV, or 8% of a shift of 0.5 eV. In five defects' cells, a cutoff of 600 eV or four k-points moved r²SCAN's shifts by at most 0.01 eV, or 2% of their mean size. Between gases, such shifts were within about 5% of those of PySCF with all electrons, though each metal had only two or three gases. No larger cell was tried, and no second code has repeated a film.", "lab_check": "Against hydroxyls' measured O 1s shifts in eight crystalline hydroxides and oxyhydroxides, r²SCAN's were 14% (0.16 eV) off on average, mostly too small, which passes our bar of 25%. LAK's and HSE06's were 12% off. In amorphous InGaZnO₄, ZnGa₂O₄ and ZnAl₂O₄, seven separations of O 1s from a metal's line, less the same in that metal's own oxide, were 92% (0.23 eV) off in r²SCAN, which misses that bar, though the sources themselves scatter by 0.1 to 0.3 eV. The shifts of metal–metal bonds in GaSe and InSe had the right sign and were 33% too small, but are too few for a test. No shift at a vacancy or a hydride was checked.", "series": "XPS shifts: added H atoms in amorphous In–Ga oxide (In:Ga = 3:1)", "cell": {"name": "cell 4, site 122", "atoms_with_no_defect": "In54 Ga18 O108", "side_Å": 13.26, "film's_density_g/cm³": 6.51}, "charge": "−1", "hydrogen_is": "a hydroxyl", "atoms_within_4_Å_of_the_defect_or_described_below,_by_their_numbers_in_this_cell,_xyz_in_Å": "H 180: 0.00 0.00 0.00; O 127: 0.80 -0.32 -0.51; O 148: -1.49 0.37 0.60; In 37: 0.98 -2.40 0.34; O 72: -0.62 -1.88 1.73; In 22: -2.09 0.90 -1.34; In 36: 2.22 1.48 -0.59; Ga 69: -2.30 -1.44 0.62; Ga 65: 0.39 -1.05 -2.64; O 153: -0.64 0.48 -2.80; O 122: 0.01 -2.59 -1.64; In 18: 2.69 -0.16 1.69; O 158: -2.69 -1.22 -1.30; O 161: 1.12 0.07 3.09; O 80: 1.31 3.08 0.43; Ga 61: -0.44 -0.89 3.33; In 47: -2.32 1.72 2.04; O 174: 1.14 2.59 -2.31; O 144: 2.24 -0.96 -2.83; O 130: -2.05 2.98 -1.11; O 75: 2.50 -2.30 1.90; In 6: -0.39 3.89 -0.31; O 165: -2.15 -0.11 3.35", "about_this_form": ["In r²SCAN this form's highest filled level lies over the conduction edge or within 0.3 eV of it, so in a larger cell the band may take its electrons.", "Its H is bonded as at charge +1, and metals nearby trap the two further electrons. Except in Ga-rich films with no In, such forms nearly always lie over their site's form at +1 in HSE06, even with the Fermi level at the conduction edge."], "atoms": [{"line": "O 1s of atom 127", "is": "a hydroxyl's O", "neighbours_(and_how_many_O_each_metal_has)": "In at 2.25 Å (6 O), Ga at 2.28 Å (5 O), In at 2.29 Å (4 O); H at 1.003 Å", "from_the_defect_Å": 1.0, "in_the_perfect_film": "In at 2.05 Å (4 O), In at 2.07 Å (5 O), In at 2.13 Å (6 O)", "moved_from_there_Å": 1.29, "initial-state_shift_in_r²SCAN_eV": 0.66, "of_which_the_change_from_the_perfect_film_eV": 0.58, "shift_with_the_hole_eV": {"r²SCAN": 0.81, "LAK": 0.9, "HSE06": 0.78}}, {"line": "In 3d of atom 18", "is": "a metal with a share of the trapped electrons", "neighbours": "O at 2.04, 2.11 and 2.16 Å; nearest metal In at 2.84 Å", "from_the_defect_Å": 3.18, "in_the_perfect_film": "O at 1.97, 2.03, 2.05 and 2.10 Å; nearest metal In at 3.06 Å", "moved_from_there_Å": 0.4, "s_electrons_gained_in_r²SCAN": 0.14, "initial-state_shift_in_r²SCAN_eV": 0.16, "of_which_the_change_from_the_perfect_film_eV": -0.09, "shift_with_the_hole_eV": {"r²SCAN": -0.54, "LAK": -0.6, "HSE06": -0.59}}, {"line": "In 3d of atom 36", "is": "a metal with a share of the trapped electrons", "neighbours": "O at 2.08, 2.11, 2.29 and 2.32 Å; nearest metal In at 2.84 Å", "from_the_defect_Å": 2.73, "in_the_perfect_film": "O at 2.07, 2.09, 2.10, 2.18 and 2.23 Å; nearest metal Ga at 3.27 Å", "moved_from_there_Å": 0.68, "s_electrons_gained_in_r²SCAN": 0.08, "initial-state_shift_in_r²SCAN_eV": 0.53, "of_which_the_change_from_the_perfect_film_eV": 0.36, "shift_with_the_hole_eV": {"r²SCAN": -0.04, "LAK": -0.08, "HSE06": -0.1}}], "other_atoms_within_4_Å": {"columns": "the atom (and its neighbours), its distance from the defect in Å, its initial-state shift in r²SCAN, and the change in that from the perfect film, in eV", "rows": ["O 148 (In2Ga) 1.65 0.17 0.49", "In 37 (6 O) 2.61 0.38 0.30", "O 72 (In2Ga2) 2.63 0.82 0.10", "In 22 (5 O, was 6 O) 2.64 -0.21 -0.03", "Ga 69 (5 O) 2.79 0.41 0.21", "Ga 65 (5 O, was 4 O) 2.86 0.13 0.03", "O 153 (InGa2, was In2Ga) 2.91 0.07 -0.24", "O 122 (In3Ga) 3.07 0.35 -0.17", "O 158 (In3Ga) 3.23 0.18 -0.03", "O 161 (InGa2) 3.28 0.18 -0.18", "O 80 (In2Ga) 3.38 0.17 -0.17", "Ga 61 (4 O) 3.47 0.30 0.07", "In 47 (6 O) 3.54 0.41 0.23", "O 174 (InGa2, was In2Ga2) 3.65 0.48 0.07", "O 144 (InGa2) 3.73 0.33 0.00", "O 130 (In2Ga) 3.78 -0.23 0.17", "O 75 (In4) 3.90 0.52 0.00", "In 6 (5 O, was 6 O) 3.92 0.12 -0.01", "O 165 (In3Ga) 3.98 0.17 0.07"]}, "initial-state_shifts_in_r²SCAN_of_the_cell's_107_O_other_than_a_hydroxyl's": {"mean_change_from_the_perfect_film_of_the_12_within_4_Å_eV": 0.01, "greatest_eV": {"here": 0.82, "at_the_same_sites_in_the_perfect_film": 0.73}, "number_over_+0.8_eV": {"here": 1, "at_the_same_sites_in_the_perfect_film": 0}}, "rough_addition_to_the_shifts_beside_the_defect_if_it_were_alone,_with_no_background_or_free_carriers,_as_a_point_charge_in_the_film's_calculated_static_permittivity_eV": -0.17, "mean_seconds_for_one_hole_on_16_vCPUs,_with_the_last_two_starting_from_r²SCAN's_orbitals": {"the start in PBEsol": 273, "r²SCAN": 425, "LAK": 638, "HSE06": 2645}, "run_times": ["r²SCAN ground state, with core levels and field gradients, in VASP, 2 runs (180 to 181 atoms): 552 to 753 s each on 16 vCPUs (AMD EPYC, Intel Xeon).", "single points with a core hole in r²SCAN, then LAK, then HSE06, in VASP, 3 runs (181 atoms): 3,541 to 4,351 s each on 16 vCPUs (AMD EPYC).", "LAK ground state, with core levels and field gradients, in VASP (181 atoms): 868 s on 16 vCPUs (AMD EPYC).", "HSE06 ground state, with core levels and field gradients, in VASP (181 atoms): 2,679 s on 16 vCPUs (AMD EPYC)."]}